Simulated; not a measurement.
{"formula": "Fe2B2O5", "space_group": "P-1", "property": "relaxed structure and ground state", "method": {"name": "r²SCAN+rVV10", "program": "dft", "in_general": "The crystal is relaxed with density functional theory in a plane-wave PAW code, using r²SCAN+rVV10, with spin. That is r²SCAN, a meta-GGA functional, with the nonlocal rVV10 term for dispersion forces. DFT starts from a learned potential's guess (PET-MAD or PET-OMat) where that lies near the starting structure, and from the starting structure too where the guess goes far. A few collinear magnetic orders are tried wherever a moment survives, and the relaxation keeps the starting symmetry unless such an order lowers it. All this is at 0 K, for perfectly ordered crystals, without zero-point energy, spin–orbit coupling or a Hubbard U."}, "structure": {"cell": {"a": 3.218, "b": 6.126, "c": 9.289, "alpha": 104.11, "beta": 89.96, "gamma": 91.74}, "sites": [["Fe", "2i", 0.2381, 0.3614, 0.0996], ["Fe", "2i", 0.2648, 0.7926, 0.6385], ["B", "2i", 0.3043, 0.3216, 0.6454], ["B", "2i", 0.3345, 0.8742, 0.1684], ["O", "2i", 0.2124, 0.0864, 0.1778], ["O", "2i", 0.2287, 0.2741, 0.4984], ["O", "2i", 0.2608, 0.5278, 0.7398], ["O", "2i", 0.2565, 0.6886, 0.0566], ["O", "2i", 0.4414, 0.1421, 0.7029]], "relaxed_in": "r²SCAN+rVV10", "starting_structure": "a calculated one from the Materials Project", "before_relaxation": {"space_group": "P-1", "cell": {"a": 3.212, "b": 6.18, "c": 9.302, "alpha": 104.31, "beta": 90.26, "gamma": 91.57}, "sites": [["Fe", "2i", 0.241, 0.363, 0.1009], ["Fe", "2i", 0.2489, 0.7955, 0.6412], ["B", "2i", 0.3022, 0.3229, 0.6447], ["B", "2i", 0.3427, 0.8731, 0.1682], ["O", "2i", 0.2337, 0.0867, 0.178], ["O", "2i", 0.2376, 0.2768, 0.4969], ["O", "2i", 0.2536, 0.527, 0.7396], ["O", "2i", 0.2562, 0.6892, 0.0566], ["O", "2i", 0.4327, 0.1441, 0.703]]}}, "values": {"volume_Å3_per_atom": 9.86, "density_g_per_cm3": 3.99, "formation_energy_eV_per_atom": -2.021, "cohesive_energy_eV_per_atom": 6.1, "band_gap_eV": 0.74, "least_direct_gap_eV": 0.74, "magnetic_order": "antiferromagnetic", "net_spin_moment_μB_per_formula_unit": 0.0, "largest_atomic_spin_moment_μB": 3.38}, "notes_on_the_results": {"notes": ["Relaxed Fe₂B₂O₅: space group P-1, 18 atoms in the primitive cell, 9.86 Å³ per atom, 3.99 g/cm³", "Neighbours: Fe1 and Fe2 have 6 O at 1.99 to 2.37 Å [FeO₆ octahedron, uneven bonds, angles 61 to 113°]. B1 and B2 have 3 O at 1.35 to 1.42 Å. O1 has 1 B at 1.35 Å and 3 Fe (1 at 1.99, 1 at 2.30 and 1 at 2.37 Å). O2 has 1 B at 1.35 Å and 2 Fe at 2.00 and 2.06 Å. O3 and O4 have 1 B at 1.36 Å and 3 Fe at 2.06 to 2.20 Å. O5 has 2 B at 1.42 Å (135° apart) and 1 Fe at 2.14 Å. The shortest Fe–Fe distance is 3.22 Å.", "Formation energy: −2.021 eV per atom, from ferromagnetic bcc Fe (space group Im-3m), α-rhombohedral B (space group R-3m) and O₂ molecules.", "Magnetism: antiferromagnetic, with no net moment. Spins are parallel out to 3.25 Å, and opposed in all of the Fe2–Fe2 pairs at 4.19 Å and in none at 4.28 Å. The spins form alternating (011) layers, 4.5 Å apart. The moments within atomic spheres, whose radii are about 0.4 of each atom's shortest bond and so grow with it, are Fe1 ±3.38, Fe2 ±3.36, O1 ±0.08, O2 ±0.06, O3 ±0.08, O4 ±0.08 μB.", "This is the lowest state found from 35 collinear starts. On the structure relaxed from parallel spins, rougher runs with fewer k-points give the states these energies in meV per Fe, by the share of pairs that are opposed: this order (none of Fe1–Fe1 at 3.22 Å, all of Fe2–Fe2 at 4.19 Å and none at 4.28 Å), −6.9; none of Fe1–Fe1 at 3.22 Å, none of Fe2–Fe2 at 4.19 Å and all at 4.28 Å, −4.0; none of Fe1–Fe1 at 3.22 Å, all of Fe2–Fe2 at 4.19 Å and all at 4.28 Å, −3.6; parallel, 0; all of Fe1–Fe1 at 3.22 Å, half of Fe2–Fe2 at 4.19 Å and all at 4.28 Å, +9.6. With the full k-points, and relaxed only where that promised a gain, this state lies 6.9 meV per Fe below parallel spins. Relaxing this order promised next to no gain, so its structure is the one to which the parallel start relaxed. The list leaves out further states, from −2.8 up.", "Band gap (r²SCAN+rVV10): 0.74 eV, direct. That is in the zone of the magnetic cell, which is twice as large as the crystal's primitive cell and folds its bands."]}, "run_times": {"this_calculation": ["The learned potential PET-OMat, first guess at the structure, which DFT may not use (18 atoms): 10 s on 4 vCPUs (AMD EPYC).", "r²SCAN+rVV10 single point, 44 runs: from 4 s (18 atoms, 80 k-points, light settings) to 98 s (36 atoms, 120 k-points, spin-polarised) on 16 vCPUs, summing to 11 min.", "r²SCAN+rVV10 relaxation (18 atoms, 108 k-points, spin-polarised, 10 steps): 48 s on 16 vCPUs (Intel Xeon).", "r²SCAN+rVV10 single point with band energies, 2 runs (36 atoms, 120 k-points, spin-polarised): 30 s (bands at 45 k-points) and 50 s (bands at 227 k-points) on 16 vCPUs (AMD EPYC).", "Together these used 3.6 vCPU-hours."]}}